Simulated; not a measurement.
{"formula": "Ba3MgNb2O9", "space_group": "P-3m1", "property": "relaxed structure and ground state", "method": {"name": "r²SCAN0", "program": "dft", "in_general": "The crystal is relaxed with density functional theory in a plane-wave PAW code, using r²SCAN0, a hybrid of r²SCAN with a quarter of exact exchange, with spin. DFT starts from a learned potential's guess (PET-MAD or PET-OMat) where that lies near the starting structure, and from the starting structure too where the guess goes far. A few collinear magnetic orders are tried wherever a moment survives, and the relaxation keeps the starting symmetry unless such an order lowers it. All this is at 0 K, for perfectly ordered crystals, without zero-point energy, spin–orbit coupling, a Hubbard U or long-range dispersion forces. Here r²SCAN relaxes each crystal first and searches its magnetic orders. r²SCAN0 then relaxes it again on a coarser k-mesh, and its energy is corrected to the usual mesh by the change that r²SCAN shows between the two. In HSE06, where we tested it, that leaves an error of about 2 meV per atom in an insulator, and up to 20 in a metal. Where both functionals give a crystal no moments and a gap of over 0.15 eV, and r²SCAN shows that the coarser mesh displaces its structure, that is corrected in the same way."}, "values": {"volume_Å3_per_atom": 13.49, "density_g_per_cm3": 6.29, "formation_energy_eV_per_atom": -3.249, "band_gap_eV": 5.46, "least_direct_gap_eV": 5.68, "magnetic_order": "none"}, "structure": {"cell": {"a": 5.752, "c": 7.061}, "sites": [["Ba", "1a", 0, 0, 0], ["Ba", "2d", "1/3", "2/3", 0.3337], ["Mg", "1b", 0, 0, 0.5], ["Nb", "2d", "1/3", "2/3", 0.8214], ["O", "3e", 0.5, 0, 0], ["O", "6i", 0.1724, 0.8276, 0.6752]], "relaxed_in": "r²SCAN0", "starting_structure": "a measured one from the Crystallography Open Database", "before_relaxation": {"space_group": "P-3m1", "cell": {"a": 5.775, "c": 7.088}, "sites": [["Ba", "1a", 0, 0, 0], ["Ba", "2d", "1/3", "2/3", 0.3319], ["Mg", "1b", 0, 0, 0.5], ["Nb", "2d", "1/3", "2/3", 0.8208], ["O", "3e", 0.5, 0, 0], ["O", "6i", 0.1706, 0.8294, 0.6743]]}}, "measured": ["Measured at an unlisted temperature: a = 5.775 Å and c = 7.088 Å (Lufaso, Chemistry of Materials, 2004; COD 4000398). The relaxed volume is 1.2% smaller. In the measured cell, the relaxed fractional coordinates put every atom within 0.02 Å of its measured place."], "notes_on_the_results": {"notes": ["Relaxed Ba₃MgNb₂O₉: space group P-3m1, 15 atoms in the primitive cell, 13.49 Å³ per atom, 6.29 g/cm³", "Neighbours: Ba1 has 12 O (6 at 2.87 and 6 at 2.88 Å) [BaO₁₂ cuboctahedron]. Ba2 has 12 O (9 at 2.88 and 3 at 2.90 Å) [BaO₁₂ cuboctahedron]. Mg has 6 O at 2.12 Å [MgO₆ octahedron]. Nb has 6 O (3 at 1.91 and 3 at 2.08 Å) [NbO₆ octahedron, angles 87 to 93°]. O1 has 2 Nb at 2.08 Å (180° apart) and 4 Ba at 2.88 Å. O2 has 1 Nb at 1.91 Å, 1 Mg at 2.12 Å and 4 Ba (1 at 2.87, 2 at 2.88 and 1 at 2.90 Å). The shortest Ba–Nb distance is 3.44 Å and Ba–Mg 3.52 Å.", "Formation energy: −3.249 eV per atom, from bcc Ba (space group Im-3m), hcp Mg (space group P6_3/mmc), bcc Nb (space group Im-3m) and O₂ molecules.", "Magnetism: no moments.", "r²SCAN had relaxed the crystal to 13.72 Å³ per atom.", "Band gap (r²SCAN0): 5.46 eV, indirect, from A to Γ. The least direct gap is 5.68 eV, at a point near k = (0, 0, 0.1). On this structure r²SCAN's gap is 3.40 eV, and its least direct gap is 3.60 eV. Here k is in the reciprocal axes of the conventional cell."]}, "run_times": {"this_calculation": ["r²SCAN single point, 4 runs (15 atoms): from 6 s (18 k-points) to 14 s (243 k-points) on 4 vCPUs (Intel Xeon), summing to 43 s.", "r²SCAN relaxation (15 atoms, 4×4×4 k-mesh, 5 steps): 13 s on 4 vCPUs (Intel Xeon).", "r²SCAN0 relaxation (15 atoms, 18 k-points, 6 steps): 26 s on 16 vCPUs (AMD EPYC).", "r²SCAN single point with band energies, 3 runs (15 atoms, 4×4×4 k-mesh): from 6 s (bands at 7 k-points) to 9 s (bands at 39 k-points) on 4 vCPUs (Intel Xeon), summing to 21 s.", "r²SCAN0 single point with band energies (15 atoms, 36 k-points, bands at 2 k-points): 23 s on 16 vCPUs (AMD EPYC).", "Together these used 18 vCPU-minutes."]}}